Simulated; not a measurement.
{"formula": "Ni2As3", "space_group": "R-3c", "property": "orbital make-up of the electronic states", "method": {"name": "r²SCAN, with Löwdin's projections of the states", "program": "our DFT code", "known_error": "In our tests on 61 crystals, our DFT code and VASP agreed within 0.05 eV on a centre and 1 point on a share nine times in ten, but another choice of orbitals often changes a share by 10 to 60% of itself, and typically moves a centre by 0.1 eV, or by 0.3 for an early metal's d and 0.7 for a metal's p."}, "notes": ["Our DFT code projects the states on free atoms' orbitals, made orthogonal by Löwdin's method, and our own script averages over energy, so counts and shares are approximate.", "A shell's centre is the mean energy of the middle 80% of its filled states, over all its element's atoms, and its marks are the means around their 10% and 90% points. Its count includes its share of the bonds, so a formally empty shell has one too.", "Energies are from the Fermi level, and states are counted down to −12 eV, or −17 for As 4s and As 4p. A shell may have gaps between its marks, so its centre is a mean and needn't be a level. Weight in a distant band can pull a mark far out, and the centre too.", "Densities of states are of both spins, and are converged to about 5%, except beside narrow peaks and in dips. Those at the Fermi level are averaged over about 0.1 eV, so beside a steep edge they take in its tail.", "The rest of the states lies in shells that aren't named, such as most elements' outer s, or in no orbital, as between the atoms. Most metals' empty p shells aren't projected on, so their neighbours' counts and shares take in part of that weight."], "values": {"filled_shells": {"Ni 3d": {"electrons_per_atom": 8.8, "centre_eV": -2.75, "lower_mark_eV": -4.5, "upper_mark_eV": -1.3}, "As 4s": {"electrons_per_atom": 1.8, "centre_eV": -11.32, "lower_mark_eV": -13.3, "upper_mark_eV": -6.0}, "As 4p": {"electrons_per_atom": 3.5, "centre_eV": -3.87, "lower_mark_eV": -7.2, "upper_mark_eV": -1.0}}, "states_at_the_fermi_level_per_eV_per_atom": 0.46, "mean_states_per_eV_per_atom_in_ranges_from_the_fermi_level": {"−1.5 to 0 eV": 0.53, "−0.3 to 0 eV": 0.41, "0 to 0.3 eV": 0.45, "0 to 1.5 eV": 0.43}, "shares_at_the_fermi_level_percent": {"As 4p": 47, "Ni 3d": 42, "As 4s": 8, "the rest": 3}, "states_at_the_fermi_level_per_eV_per_atom_of_its_element": {"Ni 3d": 0.48, "As 4s": 0.063, "As 4p": 0.36}}, "structure": {"cell": {"a": 6.181, "c": 14.223}, "sites": [["Ni", "12c", 0, 0, 0.1579], ["As", "18e", 0.3295, 0, 0.25]], "relaxed_in": "r²SCAN", "starting_structure": "a calculated one from the Alexandria database"}, "ground_state": {"method": "r²SCAN", "program": "our DFT code", "energy_above_hull_meV_per_atom": 87, "magnetic_order": "none"}, "notes_on_the_results": {"notes": ["Within 1.5 eV of the Fermi level the density of states, per eV and atom and averaged over about 0.1 eV, is highest (0.81) at −1.45 eV. Within 1.5 eV of the Fermi level it is lowest (0.34) at −0.40 eV."]}, "run_times": {"this_property": ["Our DFT code, r²SCAN single point with density of states (10 atoms, 7×7×7 k-mesh, 13×13×13 k-mesh for the density of states): 15 s on 16 vCPUs (AMD EPYC)."]}}